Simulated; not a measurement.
{"series": "A surface atom hands back one end group and leaves with two (the surface: Si(111), with one H on each top Si atom; the site: 1; the atom's bonds to the solid: 1; the added atom: Si; the group that moves: F)", "what_changes": "the atom's end groups", "about": "These values are gathered from the members' own records, and the series may have further members that aren't given here. A pair of members is compared in the methods that have both. The methods disagree on it if two put it in opposite orders, each by more than any stated margin, and it's otherwise too close to tell if one is within that margin. Signs are counted likewise. A percentage is null where the mean size is within the margin. Agreement between methods doesn't show that they're right.", "quantities": [{"quantity": "the largest rise on the whole way from the reactants to the products, any desorption included, in eV", "methods_and_checks": ["Plane-wave PAW DFT on slabs in the DFT code, with no zero-point terms. A learned potential proposed the structures, r²SCAN+rVV10 converged them, and any other method is a single point on those. Against seven measured activation energies of eliminations from silanes, halodisilanes and germanes in the gas, r²SCAN+rVV10 with zero-point terms was off by 0.18 eV on average (8%), and missed our mark on the changes between like reactions (0.28 eV off, or about 100% of their mean size). On those molecules ωB97M-V (7%) and CCSD(T) (5%) met our marks. Taking SiF₂, SiCl₂, GeCl₂ or GeBr₂ out of a whole dimer on a perfect (100) terrace needed about twice the energy that their measured desorption temperatures imply (2.1 eV or 93% more, for an assumed prefactor of 10¹⁴ per second), which missed our mark, so a real face probably loses them by another route. RPBE has no dispersion term, so can put a state that dispersion binds, as it does a large adsorbed molecule, far too high. The methods' agreement is therefore also counted without it. A value “on a cluster” is a hybrid's on the slab, corrected to the named method on a cluster that is cut from it, and so isn't independent of that hybrid's."], "members": [{"member": "F₃", "r²SCAN+rVV10": 2.39, "CCSD(T) on a cluster": 2.38, "HSE06-D3(BJ)": 2.41, "rev-vdW-DF2": 2.0, "RPBE": 2.11, "ωB97M-V": 2.13}, {"member": "HF₂", "note": "Its own record lists a doubt.", "r²SCAN+rVV10": 2.95, "CCSD(T) on a cluster": 2.75, "HSE06-D3(BJ)": 2.98, "rev-vdW-DF2": 2.6, "RPBE": 2.31, "ωB97M-V": 2.62}, {"member": "H₂F", "note": "Its own record lists a doubt.", "r²SCAN+rVV10": 3.08, "CCSD(T) on a cluster": 2.89, "HSE06-D3(BJ)": 3.16, "rev-vdW-DF2": 2.83, "RPBE": 2.5, "ωB97M-V": 2.81}], "agreement": {"margin": 0.03, "all methods but CCSD(T) on a cluster and RPBE": {"on_each_member's_sign": {"agree": 3, "disagree": 0}, "on_each_pair's_order": {"agree": 3, "disagree": 0}}, "all methods": {"on_each_member's_sign": {"agree": 3, "disagree": 0}, "on_each_pair's_order": {"agree": 3, "disagree": 0}}, "HSE06-D3(BJ) against r²SCAN+rVV10": {"on_each_member's_sign": {"agree": 3, "disagree": 0}, "on_each_pair's_order": {"agree": 3, "disagree": 0}, "mean_difference": 0.0433, "mean_absolute_difference_as_percent_of_the_mean_size": 1.5, "mean_absolute_difference_in_changes_between_members_as_percent_of_their_mean_size": 8.7}, "rev-vdW-DF2 against r²SCAN+rVV10": {"on_each_member's_sign": {"agree": 3, "disagree": 0}, "on_each_pair's_order": {"agree": 3, "disagree": 0}, "mean_difference": -0.33, "mean_absolute_difference_as_percent_of_the_mean_size": 11.8, "mean_absolute_difference_in_changes_between_members_as_percent_of_their_mean_size": 20.3}, "ωB97M-V against r²SCAN+rVV10": {"on_each_member's_sign": {"agree": 3, "disagree": 0}, "on_each_pair's_order": {"agree": 3, "disagree": 0}, "mean_difference": -0.287, "mean_absolute_difference_as_percent_of_the_mean_size": 10.2, "mean_absolute_difference_in_changes_between_members_as_percent_of_their_mean_size": 10.1}, "CCSD(T) on a cluster against r²SCAN+rVV10": {"on_each_member's_sign": {"agree": 3, "disagree": 0}, "on_each_pair's_order": {"agree": 3, "disagree": 0}, "mean_difference": -0.133, "mean_absolute_difference_as_percent_of_the_mean_size": 4.8, "mean_absolute_difference_in_changes_between_members_as_percent_of_their_mean_size": 27.5}, "RPBE against r²SCAN+rVV10": {"on_each_member's_sign": {"agree": 3, "disagree": 0}, "on_each_pair's_order": {"agree": 3, "disagree": 0}, "mean_difference": -0.5, "mean_absolute_difference_as_percent_of_the_mean_size": 17.8, "mean_absolute_difference_in_changes_between_members_as_percent_of_their_mean_size": 52.2}}}, {"quantity": "the reaction energy, in eV", "methods_and_checks": ["Plane-wave PAW DFT on slabs in the DFT code, with no zero-point terms. A learned potential proposed the structures, r²SCAN+rVV10 converged them, and any other method is a single point on those. Against seven measured activation energies of eliminations from silanes, halodisilanes and germanes in the gas, r²SCAN+rVV10 with zero-point terms was off by 0.18 eV on average (8%), and missed our mark on the changes between like reactions (0.28 eV off, or about 100% of their mean size). On those molecules ωB97M-V (7%) and CCSD(T) (5%) met our marks. Taking SiF₂, SiCl₂, GeCl₂ or GeBr₂ out of a whole dimer on a perfect (100) terrace needed about twice the energy that their measured desorption temperatures imply (2.1 eV or 93% more, for an assumed prefactor of 10¹⁴ per second), which missed our mark, so a real face probably loses them by another route. RPBE has no dispersion term, so can put a state that dispersion binds, as it does a large adsorbed molecule, far too high. The methods' agreement is therefore also counted without it. A value “on a cluster” is a hybrid's on the slab, corrected to the named method on a cluster that is cut from it, and so isn't independent of that hybrid's."], "members": [{"member": "F₃", "r²SCAN+rVV10": 2.39, "CCSD(T) on a cluster": 2.22, "HSE06-D3(BJ)": 2.41, "rev-vdW-DF2": 1.98, "RPBE": 1.62, "ωB97M-V": 2.03}, {"member": "HF₂", "note": "Its own record lists a doubt.", "r²SCAN+rVV10": 2.95, "CCSD(T) on a cluster": 2.75, "HSE06-D3(BJ)": 2.98, "rev-vdW-DF2": 2.6, "RPBE": 2.25, "ωB97M-V": 2.62}, {"member": "H₂F", "note": "Its own record lists a doubt.", "r²SCAN+rVV10": 3.08, "CCSD(T) on a cluster": 2.89, "HSE06-D3(BJ)": 3.16, "rev-vdW-DF2": 2.83, "RPBE": 2.5, "ωB97M-V": 2.81}], "agreement": {"margin": 0.03, "all methods but CCSD(T) on a cluster and RPBE": {"on_each_member's_sign": {"agree": 3, "disagree": 0}, "on_each_pair's_order": {"agree": 3, "disagree": 0}}, "all methods": {"on_each_member's_sign": {"agree": 3, "disagree": 0}, "on_each_pair's_order": {"agree": 3, "disagree": 0}}, "HSE06-D3(BJ) against r²SCAN+rVV10": {"on_each_member's_sign": {"agree": 3, "disagree": 0}, "on_each_pair's_order": {"agree": 3, "disagree": 0}, "mean_difference": 0.0433, "mean_absolute_difference_as_percent_of_the_mean_size": 1.5, "mean_absolute_difference_in_changes_between_members_as_percent_of_their_mean_size": 8.7}, "rev-vdW-DF2 against r²SCAN+rVV10": {"on_each_member's_sign": {"agree": 3, "disagree": 0}, "on_each_pair's_order": {"agree": 3, "disagree": 0}, "mean_difference": -0.337, "mean_absolute_difference_as_percent_of_the_mean_size": 12.0, "mean_absolute_difference_in_changes_between_members_as_percent_of_their_mean_size": 23.2}, "ωB97M-V against r²SCAN+rVV10": {"on_each_member's_sign": {"agree": 3, "disagree": 0}, "on_each_pair's_order": {"agree": 3, "disagree": 0}, "mean_difference": -0.32, "mean_absolute_difference_as_percent_of_the_mean_size": 11.4, "mean_absolute_difference_in_changes_between_members_as_percent_of_their_mean_size": 13.0}, "CCSD(T) on a cluster against r²SCAN+rVV10": {"on_each_member's_sign": {"agree": 3, "disagree": 0}, "on_each_pair's_order": {"agree": 3, "disagree": 0}, "mean_difference": -0.187, "mean_absolute_difference_as_percent_of_the_mean_size": 6.7, "mean_absolute_difference_in_changes_between_members_as_percent_of_their_mean_size": 4.3}, "RPBE against r²SCAN+rVV10": {"on_each_member's_sign": {"agree": 3, "disagree": 0}, "on_each_pair's_order": {"agree": 3, "disagree": 0}, "mean_difference": -0.683, "mean_absolute_difference_as_percent_of_the_mean_size": 24.3, "mean_absolute_difference_in_changes_between_members_as_percent_of_their_mean_size": 27.5}}}]}